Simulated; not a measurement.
{"formula": "Rb2S5", "space_group": "P2_12_12_1", "property": "Pockels effect", "method": {"name": "r²SCAN perturbation theory for χ⁽²⁾, the Raman tensors and the Born charges, and r²SCAN+rVV10 finite displacements for the vibrations at Γ, in a clamped cell at 0 K and at low optical frequency", "program": "The DFT code, with our own scripts for combining those by Veithen, Gonze and Ghosez's formula", "known_error": "In our tests on ten bulk crystals with gaps over 1.5 eV in r²SCAN, a main entry was typically 16% from the measured one and 0.6 to 1.3 times it, but three or four times off against films of AlN and GaN, and other entries were rougher."}, "notes": ["r is in Voigt's notation, with x, y and z along a, b and c. Symmetry gives the entries that aren't listed, and all change sign in the inverted crystal.", "Each largest value is over all polarisations of the light and directions of the field. The field's sense, which isn't given, is the one that makes r positive, and its parts' signs follow that.", "A field E changes the refractive index n by −n³rE/2.", "The remaining notes are on the crystal's structure and ground state.", "The gap in r²SCAN+rVV10 is typically 20 to 30% too narrow, by our tests."], "caution": "The crystal's structure or ground state is in some doubt; see the notes after the results.", "values": {"largest_r_pm_per_V": 1.45, "largest_n3r_pm_per_V": 10.6, "largest_n3r_over_the_permittivity_along_the_field_pm_per_V": 1.61, "of_the_largest_r": {"light_polarised": "at θ = 45° from z and φ = 90° from x", "field": "along a", "electrons_part_pm_per_V": 0.59, "ions_part_pm_per_V": 0.86, "clamped_permittivity_along_the_field": 6.55, "vibrations_that_give_most": [{"frequency_cm-1": 82, "part_pm_per_V": 1.43, "kinetic_energy": "70% on S and 30% on Rb"}, {"frequency_cm-1": 123, "part_pm_per_V": -0.84, "kinetic_energy": "73% on S and 27% on Rb"}]}, "r_pm_per_V": {"r41": 1.45, "r52": 0.87, "r63": 0.4}, "electrons_parts_pm_per_V": {"r41": 0.59, "r52": 0.51, "r63": 0.53}, "ions_parts_pm_per_V": {"r41": 0.86, "r52": 0.36, "r63": -0.13}, "refractive_indices_for_light_polarised": {"along a": 2.067, "along b": 1.928, "along c": 1.954}}, "structure": {"cell": {"a": 6.551, "b": 6.833, "c": 17.374}, "sites": [["Rb", "4a", 0.0783, 0.2532, 0.1607], ["Rb", "4a", 0.1108, 0.4192, 0.5152], ["S", "4a", 0.05, 0.7567, 0.1574], ["S", "4a", 0.0585, 0.6121, 0.8042], ["S", "4a", 0.0711, 0.3705, 0.8771], ["S", "4a", 0.088, 0.9212, 0.5233], ["S", "4a", 0.25, 0.8285, 0.8486]], "relaxed_in": "r²SCAN+rVV10", "starting_structure": "a measured one from the Crystallography Open Database"}, "ground_state": {"method": "r²SCAN+rVV10", "program": "dft", "energy_above_hull_meV_per_atom": 0, "magnetic_order": "none"}, "notes_on_the_results": {"notes": ["The electrons' response keeps r²SCAN's own gap, which is about 2.0 eV on its k-mesh, though a mesh can miss the band edges. The cell is clamped, as above its acoustic resonances, so the part that a piezoelectric strain adds is left out.", "An assumed error of 0.06 eV/Å² in the force constants could change the largest r by about 0.23 pm/V.", "The product n³r is largest for about the same light and field as r.", "The ratio of n³r to the clamped permittivity along the field is largest for about the same light and field as r.", "The remaining notes are on the crystal's structure and ground state.", "Learned potentials relaxed some other structures of this formula and put them higher, and DFT didn't calculate them, so one may still be lower."]}, "run_times": {"this_property": ["r²SCAN DFPT Raman tensors and χ⁽²⁾ with their ground state (28 atoms, 32 k-points, further k-points of its own for the field's response): 2.3 min on 16 vCPUs (AMD EPYC).", "r²SCAN+rVV10 finite-difference Γ-point phonons with their ground state (28 atoms, 18 k-points): 3.1 min on 16 vCPUs (AMD EPYC).", "r²SCAN DFPT permittivity and Born charges with their ground state (28 atoms, 18 k-points, further k-points of its own for the field's response): 46 s on 16 vCPUs (AMD EPYC).", "Together these used 98 vCPU-minutes."]}}